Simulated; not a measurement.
{"formula": "Cu2Fe3Sn(PO4)6", "space_group": "P1", "property": "relaxed structure and formation energy", "method": {"name": "r²SCAN+U (U = 2.5 eV on Fe)", "program": "dft", "known_error": "On oxides and halides with a U in our tests, it missed measured formation enthalpies by 0.03 eV per atom and volumes by 1% on average. Its competing phases and elements may have used any of our builds. Put on one zero, their energies agreed within 0.13 meV per atom in nine of ten, but about one magnetic run in fifty ended in another state."}, "notes": ["A learned potential took the relaxation's first steps, and DFT finished it. No distortion of lower symmetry was looked for, except any that an order of spins or orbitals brings, so the crystal may be unstable against one.", "The values with spin–orbit coupling rest on a further run, with no atom moved and the spins started along c. All the others leave it out.", "The hull is built from a list of measured and predicted phases of these elements, in the same method. Most of those were relaxed by a learned potential and then loosely by DFT, which in a few left the potential's cell as it was.", "The energies of the metals with a U, and of O₂, F₂ and Cl₂, each have a shift that is fitted to measured formation enthalpies.", "The states at the Fermi level are averaged over about 0.1 eV.", "A label such as Cu1 counts that element's sites, in the structure's order.", "r²SCAN binds monovalent Cu in oxides too weakly against divalent Cu and the metal, by about 0.1 eV for each Cu atom in our test against measurement. So it makes Cu₂O unstable against CuO and Cu, though the real one is stable.", "r²SCAN+U can choose the wrong magnetic order, or give one to a crystal that really has none."], "caution": "Some of these results are doubtful; see the notes after them.", "values": {"formation_energy_eV_per_atom": -2.037, "energy_above_hull_meV_per_atom": 54, "band_gap_eV": 0.0, "states_at_fermi_level_per_eV_per_atom": 0.22, "unenhanced_sommerfeld_coefficient_mJ_per_K2_per_mol_of_atoms": 0.52, "density_g_per_cm3": 3.75, "volume_Å3_per_atom": 12.1, "magnetic_order": "ferrimagnetic", "kind_of_order_is_decided_in_this_method": false, "net_moment_μB_per_formula_unit": 4.38, "formation_energy_with_spin_orbit_eV_per_atom": -2.036, "band_gap_with_spin_orbit_eV": 0.0, "states_at_fermi_level_with_spin_orbit_per_eV_per_atom": 0.22, "dimensions_of_bonding": 3, "is_polar": true, "nearest_neighbours_Å": {"P–O": 1.51, "Fe–O": 1.9, "Sn–O": 1.98, "Cu–O": 1.99}, "neighbours": {"Cu1 and Cu2": "6 O at 1.99 to 2.38 Å", "Fe1, Fe2 and Fe3": "6 O at 1.90 to 2.14 Å [FeO₆ octahedron, uneven bonds, angles 72 to 105°]", "Sn": "6 O at 1.98 to 2.09 Å [SnO₆ octahedron, angles 75 to 105°]", "P1, P2, P3, P4, P5 and P6": "4 O at 1.51 to 1.59 Å", "O1, O4, O5, O8, O9, O13, O16, O20 and O24": "1 P at 1.51 Å and 1 Fe at 1.90 to 1.94 Å (P–O–Fe 144 to 162°)", "O2, O3, O6, O11, O15, O19, O22 and O23": "1 P at 1.53 to 1.56 Å, 1 Fe at 2.01 to 2.14 Å and 1 Cu at 2.03 to 2.25 Å", "O7": "1 P at 1.55 Å, 1 Cu at 1.99 Å and 1 Fe at 2.09 Å", "O10 and O14": "1 P at 1.55 to 1.58 Å, 1 Sn at 2.03 to 2.09 Å and 1 Cu at 2.14 to 2.38 Å", "O12, O17 and O21": "1 P at 1.53 Å and 1 Sn at 1.98 to 1.99 Å (P–O–Sn 143 to 155°)", "O18": "1 P at 1.59 Å, 1 Cu at 2.05 Å and 1 Sn at 2.09 Å"}, "shortest_distances_of_other_pairs_Å": {"Cu–Fe": 2.9, "Cu–Sn": 3.0}, "lowest_mixture_of_other_formulas": [{"formula": "Cu3Fe4(PO4)6", "space_group": "P-1", "share_of_atoms": 0.685, "formation_energy_eV_per_atom": -2.043, "structure_is_from": "OQMD"}, {"formula": "SnP2O7", "space_group": "P-1", "share_of_atoms": 0.232, "formation_energy_eV_per_atom": -2.341, "structure_is_from": "the Materials Project"}, {"formula": "FePO4", "space_group": "P-1", "share_of_atoms": 0.056, "formation_energy_eV_per_atom": -2.197, "structure_is_from": "the Materials Project"}, {"formula": "SnO2", "space_group": "P4_2/mnm", "share_of_atoms": 0.014, "formation_energy_eV_per_atom": -1.968, "structure_is_from": "the Materials Project"}, {"formula": "O2", "share_of_atoms": 0.014}], "energy_above_that_mixture_meV_per_atom": 54}, "structure": {"cell": {"a": 8.33, "b": 8.386, "c": 8.569, "alpha": 118.88, "beta": 91.67, "gamma": 118.21}, "sites": [["Cu", "1a", 0, 0, 0], ["Cu", "1a", 0.5, 0.0118, 0.507], ["Fe", "1a", 0.1415, 0.7066, 0.8495], ["Fe", "1a", 0.3597, 0.2947, 0.6514], ["Fe", "1a", 0.8589, 0.2955, 0.1516], ["Sn", "1a", 0.6375, 0.7119, 0.3526], ["P", "1a", 0.0595, 0.7949, 0.5417], ["P", "1a", 0.2395, 0.4741, 0.0305], ["P", "1a", 0.4515, 0.1997, 0.2494], ["P", "1a", 0.5466, 0.7964, 0.7536], ["P", "1a", 0.7568, 0.5235, 0.9639], ["P", "1a", 0.9472, 0.2126, 0.4624], ["O", "1a", 0.0239, 0.5762, 0.3929], ["O", "1a", 0.0647, 0.8339, 0.738], ["O", "1a", 0.0816, 0.2961, 0.0532], ["O", "1a", 0.1051, 0.191, 0.5194], ["O", "1a", 0.1635, 0.5752, 0.9711], ["O", "1a", 0.2534, 0.0289, 0.0881], ["O", "1a", 0.2584, 0.9742, 0.5615], ["O", "1a", 0.3161, 0.3614, 0.8891], ["O", "1a", 0.3903, 0.8248, 0.8199], ["O", "1a", 0.3933, 0.6652, 0.2298], ["O", "1a", 0.4407, 0.1668, 0.4127], ["O", "1a", 0.4872, 0.4223, 0.3163], ["O", "1a", 0.5054, 0.5728, 0.682], ["O", "1a", 0.5577, 0.8361, 0.5907], ["O", "1a", 0.6013, 0.3371, 0.7694], ["O", "1a", 0.6114, 0.1795, 0.1838], ["O", "1a", 0.6874, 0.6477, 0.1097], ["O", "1a", 0.7423, 0.034, 0.4435], ["O", "1a", 0.7461, 0.9696, 0.9129], ["O", "1a", 0.8293, 0.4243, 0.0302], ["O", "1a", 0.8991, 0.8186, 0.4894], ["O", "1a", 0.9169, 0.703, 0.9443], ["O", "1a", 0.937, 0.169, 0.264], ["O", "1a", 0.9753, 0.4283, 0.6067]], "relaxed_in": "r²SCAN+U (U = 2.5 eV on Fe)", "before_relaxation": {"source": "a calculated one from the Alexandria database", "space_group": "R3", "cell": {"a": 8.672, "c": 20.909}, "sites": [["Cu", "3a", 0, 0, 0], ["Cu", "3a", 0, 0, 0.4957], ["Fe", "3a", 0, 0, 0.1409], ["Fe", "3a", 0, 0, 0.3511], ["Fe", "3a", 0, 0, 0.6396], ["Sn", "3a", 0, 0, 0.8528], ["P", "9b", 0.004, 0.2957, 0.2457], ["P", "9b", 0.0357, 0.6678, 0.4119], ["O", "9b", 0.0043, 0.7971, 0.8079], ["O", "9b", 0.01, 0.2013, 0.3061], ["O", "9b", 0.015, 0.8356, 0.4194], ["O", "9b", 0.0165, 0.1834, 0.9214], ["O", "9b", 0.1391, 0.4659, 0.8516], ["O", "9b", 0.1406, 0.6706, 0.3533], ["O", "9b", 0.1646, 0.6762, 0.7387], ["O", "9b", 0.1682, 0.4867, 0.2381]]}}, "notes_on_the_results": {"notes": ["The crystal's relaxation began in space group R3 with 36 atoms in the primitive cell, and didn't keep that symmetry.", "Through its 6 O, Cu1 shares faces with 2 Fe, and corners with 6 P. Through its 6 O, Cu2 shares faces with 1 Fe and 1 Sn, and corners with 6 P. Through its 6 O, each Fe shares a face with 1 Cu, and corners with 6 P. Through its 6 O, Sn shares a face with 1 Cu, and corners with 6 P. Through its 4 O, each P shares corners with 2 Cu, 3 Fe and 1 Sn.", "The formation energy is relative to fcc Cu, Fe's fitted energy, grey Sn, black P (measured enthalpies usually start from red P or else from white P, which lies higher) and O₂'s fitted energy.", "The FePO₄ in the mixture lies 17 meV per atom below a measured form, which is in space group P3_121 (COD 1518115).", "No other structure of this formula was found to lie lower.", "The magnetic order is undecided, since the states that were compared may fill their orbitals differently.", "The starting structure's symmetry leaves electrons in a partly filled degenerate level, so strains that split it were tried too, and led to this state.", "Occupations of the d shells' natural orbitals, out of 1 for each spin, with U = 2.5 eV on Fe: Fe2, majority 1.00, 0.99 × 4 and minority 0.22, 0.21, 0.11, 0.10, 0.07; Fe1, majority 1.00, 0.99 × 3, 0.98 and minority 0.22, 0.21, 0.11, 0.10, 0.08; Fe3, majority 1.00, 0.99 × 3, 0.98 and minority 0.22, 0.21, 0.11 × 2, 0.08.", "The electrons with a U may settle in several states, and this is the lowest that a search found in this cell.", "Its Fermi level lies about 0.2 eV below a gap of about 0.4 eV, with 1 hole between them for every 36 atoms.", "The crystal comes out as a metal with its U, which suits insulators: a U favours moments, and an order of charges or orbitals that would open a gap can be missed."]}, "run_times": {"relaxation_and_ground_state": ["The learned potential PET-OMat, first guess at the structure, which DFT may not use (36 atoms): 17 s on 4 vCPUs (AMD EPYC).", "r²SCAN+U single point, 134 runs: from 13 s (36 atoms, 3×3×3 k-mesh, spin-polarised, light settings) to 6.2 min (72 atoms, 108 k-points, spin-polarised) on 16 vCPUs, summing to 2.3 h.", "r²SCAN+U search for the lowest filling of the orbitals, 3 runs (36 atoms, spin-polarised, light settings): from 67 s to 5.9 min (both of those: 8 k-points) on 4 vCPUs (AMD EPYC), summing to 12 min.", "r²SCAN+U relaxation, 16 runs (spin-polarised): from 61 s (36 atoms, 98 k-points, 6 steps) to 10 min (72 atoms, 60 k-points, 10 steps) on 16 vCPUs, summing to 85 min.", "r²SCAN+U single point, 2 runs (36 atoms): 44 s (50 k-points, light settings) and 4.8 min (3×3×3 k-mesh, spin-polarised) on 16 vCPUs.", "r²SCAN+U single point with band energies, 2 runs (36 atoms, 6×6×6 k-mesh, spin-polarised): 2.9 min (bands at 22 k-points) and 6.7 min (bands at 260 k-points) on 16 vCPUs (AMD EPYC).", "r²SCAN+U single point with density of states (36 atoms, 48 k-points, 384-point k-mesh for the density of states, spin-polarised): 2.9 min on 16 vCPUs (AMD EPYC).", "r²SCAN+U+SOC single point with density of states (36 atoms, 48 k-points, 384-point k-mesh for the density of states): 9.0 min on 16 vCPUs (AMD EPYC).", "Together these used 68 vCPU-hours."]}}